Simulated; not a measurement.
{"formula": "RbVO(P2O7)", "space_group": "P2_1/c", "property": "point defect", "of": {"defect": "O vacancy", "site": ["O", "4e", 0.0356, 0.0229, 0.8981]}, "method": {"name": "DD-RSH-CAM supercell at one k-point, with the atoms held where r²SCAN left them after a search in PBEsol, and corrected for its size", "program": "VASP 6.6.1, with our DFT code for the band gap and the permittivities, and pydefect 0.10.1 for the correction", "known_error": "Seven anion vacancies' levels were 0.2 eV from measured ones on average."}, "notes": ["VASP then ran DD-RSH-CAM on three of the defect's structures and on the perfect cell, with the atoms held. Those are the states that were stable in r²SCAN or might become so, and the hybrid hasn't tested any other charge. The valence-band top is the perfect cell's highest level, moved by r²SCAN's step from its k-point to the true top, and the gap of 6.1 eV is DD-RSH-CAM's by our DFT code. DD-RSH-CAM's share of exact exchange falls from 100% at short range to 33% at long range, which is the inverse of the crystal's electronic permittivity, and is half way between at 0.4 Å. Where a band edge is made of d levels whose shell isn't full, DD-RSH-CAM's gap can be far too wide: by 1 to 3 eV in the monoxides from MnO to NiO (Liu et al., 2020, J. Phys.: Condens. Matter 32, 015502). In our tests it is 0.7 eV too wide in TiO₂, whose shell is empty, and in LiCoO₂, whose cobalt has no moment, it is 6.5 eV where HSE06 gives 4.2.", "The remaining notes are on the crystal's structure and ground state.", "In our tests on thirteen oxides of pentavalent V, the gap in r²SCAN was from 13% narrower than the measured one to 30% wider, and more often wider."], "caution": "Some of these results are doubtful; see the notes after them.", "values": {"stable_charges": null, "transition_levels": null}, "structure": {"cell": {"a": 4.694, "b": 9.078, "c": 16.617, "beta": 91.62}, "sites": [["Rb", "4e", 0.1487, 0.1654, 0.4187], ["V", "4e", 0.1033, 0.0851, 0.1656], ["P", "4e", 0.3515, 0.0879, 0.7416], ["P", "4e", 0.4077, 0.7043, 0.9002], ["O", "4e", 0.0356, 0.0229, 0.8981], ["O", "4e", 0.0958, -0.0185, 0.7415], ["O", "4e", 0.1615, 0.739, 0.3459], ["O", "4e", 0.2846, 0.253, 0.2554], ["O", "4e", 0.3501, 0.1825, 0.0922], ["O", "4e", 0.3201, 0.6427, 0.9781], ["O", "4e", 0.4141, 0.5335, 0.7003], ["O", "4e", 0.4647, 0.0686, 0.6516]], "relaxed_in": "r²SCAN", "starting_structure": "a measured one from the Crystallography Open Database"}, "ground_state": {"method": "r²SCAN", "program": "our DFT code", "energy_above_hull_meV_per_atom": 0, "magnetic_order": "none"}, "notes_on_the_results": {"notes": ["Charges from +2 to 0 were calculated, in a supercell of 96 atoms whose images lie 9.4 Å apart. There, at one mean-value k-point, away from Γ, VASP relaxed eight defect structures with PBEsol, and then, with r²SCAN, the best at each charge that the defect held. A relaxation stops, often at its first step in the second functional, once it is predicted to gain under 4 meV more in the first or 8 meV in the second, and that gain is counted. One that runs out of steps may have up to 50 meV left. The size correction (after Kumagai and Oba) uses a static permittivity of 5.5 to 11.6 by axis. Of three sites it is on the one that is lowest at a charge of +2, by 0.12 and 1.30 eV in PBEsol. Its other charges were started only there, and on another site its levels may differ. Of the eight sites that O has, only three were calculated.", "Its levels in DD-RSH-CAM aren't settled, since not every run finished soundly.", "Counting from the valence-band top, the study from r²SCAN's energies, in HSE06's gap of 3.5 eV, has (+2/+1) at 1.01 eV; (+1/0) at 2.47 eV. That puts (+2/+1) 2.48 eV and (+1/0) 1.02 eV below HSE06's conduction-band bottom.", "These further numbers aren't settled. By DD-RSH-CAM's own states, at +2 and +1, (+2/+1) lies 0.34 eV above the valence-band top.", "The remaining notes are on the crystal's structure and ground state.", "Learned potentials relaxed some other structures of this formula and put them higher, and DFT didn't calculate them, so one may still be lower."]}, "run_times": {"this_property": ["Our DFT code, r²SCAN DFPT permittivity and Born charges with their ground state (48 atoms, 30 k-points, further k-points of its own for the field's response): 67 s on 16 vCPUs (AMD EPYC).", "Our DFT code, RPA@r²SCAN dielectric matrix at one q-point with its ground state (48 atoms, 2 k-points, 2,953 empty bands, 100 eV screening cutoff): 6.5 min on 16 vCPUs (Intel Xeon).", "Our DFT code, DD-RSH-CAM single point (48 atoms, 20 k-points): 2.9 min on 32 vCPUs (AMD EPYC).", "Our DFT code, r²SCAN single point (48 atoms, 16 k-points): 8 s on 16 vCPUs (AMD EPYC).", "Our DFT code, HSE06 single point (48 atoms, 20 k-points): 4.3 min on 32 vCPUs (Intel Xeon).", "Our DFT code, r²SCAN single point with band energies (48 atoms, 30 k-points, bands at 4 k-points): 14 s on 16 vCPUs (AMD EPYC).", "Our DFT code, r²SCAN DFPT Γ-point phonons, permittivity and Born charges with their ground state (48 atoms, 30 k-points, further k-points of its own for the field's response): 4.4 min on 16 vCPUs (AMD EPYC).", "pydefect, finite-size charge corrections, 10 runs: 2 to 4 s each on 4 vCPUs (AMD EPYC), summing to 29 s.", "Its runs, timed or not, include those on the perfect crystal, and the semilocal search for the defect's structures."]}}